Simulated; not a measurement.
{"property": "how strain changes a hop's barrier", "host": "zinc-blende AlAs", "formula": "AlAs", "defect": "an interstitial Si", "symbol": "Si_i", "method": "Plane-wave PAW DFT, in a supercell of 256 sites with one k-point away from Γ, Gaussian smearing of 0.01 eV and no symmetry, at 0 K and without vibrations, dispersion or spin–orbit coupling. The starts are the lowest form and the highest saddle of the lowest path for long-range travel that a search with elastic bands had found in r²SCAN, without strain and with an older build. r²SCAN relaxed the atoms to 0.005 eV/Å without strain, and to 0.01 at each strain of the series. The saddle, to twice those forces, came from a minimum-mode search that tested its curvature and order once but not its ends, and was mostly followed by relaxations across that mode and our own Newton steps along it. HSE06 and PBEsol each moved the atoms again, without strain. Each method has its own lattice and elastic constants, and its cutoff's middle is 450 eV in r²SCAN, 390 eV in HSE06 and 390 eV in PBEsol. Each relaxed cell was searched for lower electronic states. A strained one starts from the unstrained structure and magnetic order, so another form may come lower under strain. Dipoles come from the stress less the perfect supercell's, averaged over the defect's own symmetry. Charged formation energies have Kumagai and Oba's correction, with r²SCAN's static permittivity and its slope in the strain. Their dipoles take the band edge's own slope, in place of the program's estimated offset. A barrier is a plain difference of energies.", "known_error": "This kind missed its check against measurements. The main methods missed five measured migration volumes, all small, by 93% of their mean size on average. Only one was in a host with a gap, germanium, where r²SCAN has the right sign but over twice the size. No saddle's anisotropy was checked. A migration volume can depend on the supercell's size, mostly in oxides and Ge. In r²SCAN a larger supercell changed 13 of 77 migration volumes by over 10% and 0.5 Å³, with a median of 19% among those. Ten of them were among the 32 in oxides, and two among the five in Ge.", "definitions": "Strain and stress are positive in tension. The conventional cell's a lies along x and its b in the plane of x and y, and tensors are listed as xx, yy, zz, yz, xz and xy. The elastic dipole is minus the formation energy's slope in the strain, with the atoms' chemical potentials fixed. The relaxation volume is that energy's slope in the pressure, where 1 Å³ is 6.24 meV/GPa. It's the crystal's change of volume at a fixed number of sites. An atom's listed neighbours are only its nearest, and may leave out bonds that are over about a tenth longer. A charged defect's values depend on where its electrons go, and have the Fermi level tied to the valence band's top unless they name the conduction band. Where a strain splits either edge, dipoles and slopes take its mean. The barrier is the saddle's energy over the lowest form's, which needn't lie beside it, and leaves out the defect's formation. The migration dipole is the saddle's less the mean over the lowest form's orientations, and a positive migration volume means that pressure raises the barrier. Under biaxial strain the crystal is a film on the named plane with a free face, and under uniaxial stress a bar along the named direction with free sides, both by linear elasticity. Slopes are for the printed orientation under each equivalent plane or direction. The series takes at each sign the one that lowers the energy most, as if the defect could turn, and does so for the form and the saddle separately, so it gives the easiest copy of this hop, which needn't be enough for long-range travel. The barrier's slopes hold only while a strain splits the lowest form's orientations by less than kT.", "notes": ["This charge needn't be the stable one at a given Fermi level.", "In r²SCAN the search for lower electronic states lowered the saddle by 0.15 eV, and the values are for that lower state.", "The series has no value for the saddle at any strain, since its run didn't finish."], "host_crystal": {"space_group": "F-43m", "a_b_c_Å": {"r²SCAN": [5.679, 5.679, 5.679], "HSE06": [5.683, 5.683, 5.683], "PBEsol": [5.674, 5.674, 5.674]}, "volume_per_atom_Å3": {"r²SCAN": 22.89, "HSE06": 22.94, "PBEsol": 22.84}, "bulk_modulus_GPa": {"r²SCAN": 76, "HSE06": 76, "PBEsol": 72}, "elastic_constants_in_r²SCAN_GPa": {"C11": 116, "C12": 55, "C44": 58}, "band_gap_eV": {"r²SCAN": 1.81, "HSE06": 2.09, "PBEsol": 1.34}, "gap_under_pressure_meV_per_GPa": {"r²SCAN": -19.6, "HSE06": -21.4, "PBEsol": -23.3}}, "lowest_form": {"charge": 2, "net_spin_μB": 0, "structure_in_r²SCAN": {"point_group_within_0.04_Å": "-43m", "in_words": "One Si lies between the sites, with 4 Al at 2.64 to 2.65 Å and 6 As at 2.84 to 2.85 Å.", "nearest_atoms_Å": ["Si 0.00 0.00 0.00", "Al 1.53 -1.53 1.52", "Al -1.53 1.53 1.52", "Al -1.53 -1.53 -1.53", "Al 1.52 1.52 -1.53", "As -2.84 0.00 -0.01", "As 0.00 -2.84 -0.01", "As 2.84 0.00 -0.01", "As 0.00 2.84 -0.01", "As 0.00 0.00 2.84", "As 0.00 0.00 -2.85"]}, "Bader_charges_and_volumes_in_r²SCAN": "Si +0.08 e and 17.5 Å³; the perfect host's Al +2.11 e and 7.2 Å³; the perfect host's As -2.11 e and 38.6 Å³", "elastic_dipole_eV": {"r²SCAN": [5.9, 5.9, 5.9, 0.0, 0.0, 0.0], "HSE06": [5.6, 5.6, 5.6, 0.0, 0.0, 0.0], "PBEsol": [5.3, 5.3, 5.3, 0.0, 0.0, 0.0]}, "relaxation_volume_Å3": {"r²SCAN": 12.6, "HSE06": 11.9, "PBEsol": 11.9}, "relaxation_volume_with_the_Fermi_level_at_the_conduction_band_Å3": {"r²SCAN": 6.3, "HSE06": 5.0, "PBEsol": 4.4}}, "saddle": {"charge": 2, "net_spin_μB": 0, "structure_in_r²SCAN": {"point_group_within_0.04_Å": "3m", "in_words": "One Si lies between the sites, with 3 As at 2.44 Å and 3 Al at 2.61 Å.", "nearest_atoms_Å": ["Si 0.00 0.00 0.00", "As 0.79 0.79 2.17", "As 0.79 -2.17 -0.79", "As -2.17 0.79 -0.79", "Al -0.70 -0.70 -2.41", "Al 2.41 -0.70 0.70", "Al -0.70 2.41 0.70"]}, "Bader_charges_and_volumes_in_r²SCAN": "Si +0.10 e and 19.1 Å³", "elastic_dipole_eV": {"r²SCAN": [9.4, 9.4, 9.4, 0.9, 0.9, -0.9], "HSE06": [9.2, 9.2, 9.2, 1.1, 1.1, -1.1], "PBEsol": [8.8, 8.8, 8.8, 2.8, 2.8, -2.8]}, "relaxation_volume_Å3": {"r²SCAN": 19.8, "HSE06": 19.4, "PBEsol": 19.5}, "relaxation_volume_with_the_Fermi_level_at_the_conduction_band_Å3": {"r²SCAN": 13.5, "HSE06": 12.6, "PBEsol": 12.0}}, "hop": {"largest_moves_between_its_ends": "Si by (1.4, 1.4, -1.4) Å", "barrier_eV": {"r²SCAN": 1.26, "HSE06": 1.39, "PBEsol": 1.42}, "migration_dipole_eV": {"r²SCAN": [3.4, 3.4, 3.4, 0.9, 0.9, -0.9], "HSE06": [3.6, 3.6, 3.6, 1.1, 1.1, -1.1], "PBEsol": [3.4, 3.4, 3.4, 2.8, 2.8, -2.8]}, "migration_volume_Å3": {"r²SCAN": 7.2, "HSE06": 7.6, "PBEsol": 7.6}, "slopes_of_the_barrier": {"meV_per_%_of_biaxial_strain": {"(0 0 1), (0 1 0), (1 0 0)": {"r²SCAN": -36, "HSE06": -37, "PBEsol": -34}}, "meV_per_%_of_strain_under_uniaxial_stress": {"[1 1 0], [1 0 -1], [0 1 -1]": {"r²SCAN": -8, "HSE06": -8, "PBEsol": 12}, "[1 -1 0], [0 1 1], [1 0 1]": {"r²SCAN": -27, "HSE06": -29, "PBEsol": -46}}}, "classical_rates_with_an_assumed_prefactor_of_1e13_per_s": {"at_400_°C": {"log10_of_hops_per_s": {"r²SCAN": 3.5, "HSE06": 2.6, "PBEsol": 2.4}, "factor_at_1_GPa_of_pressure": {"r²SCAN": 0.46, "HSE06": 0.44, "PBEsol": 0.44}, "range_of_the_methods_in_decades": 1.2}}}, "agreement_of_the_methods": "Each of the defect's volumes and slopes has 3 methods. Of the 8 that aren't close to zero, they differ on the sign of 1 (the uniaxial slope for the barrier on [1 1 0]), and their range is a median 10% of the largest size.", "series_in_r²SCAN": {"hydrostatic_pressure": {"volume_change_%": [-1.5, 0.0, 1.5], "pressure_GPa": [1.17, 0.0, -1.1], "lowest_form": {"mean_distance_from_Si_to_its_4_nearest_Al_Å": [2.636, 2.645, 2.655]}, "saddle": {"mean_distance_from_Si_to_its_3_nearest_As_Å": [null, 2.439, null]}, "barrier_eV": [null, 1.263, null]}, "biaxial_strain_on_(0 0 1)_unless_another_is_named": {"strain_%": [-2.0, -1.0, 0.0, 1.0, 2.0], "stress_GPa": [-2.55, -1.23, 0.0, 1.15, 2.24], "volume_change_per_unit_strain": 1.05, "lowest_form": {"mean_distance_from_Si_to_its_4_nearest_Al_Å": [2.632, 2.639, 2.645, 2.651, 2.658]}, "saddle": {"mean_distance_from_Si_to_its_3_nearest_As_Å": [null, null, 2.439, null, null]}, "barrier_eV": [null, null, 1.263, null, null]}, "uniaxial_stress_along_[1 1 0]_unless_another_is_named": {"strain_%": [-1.0, 0.0, 1.0], "stress_GPa": [-1.2, 0.0, 1.15], "volume_change_per_unit_strain": 0.52, "lowest_form": {"mean_distance_from_Si_to_its_4_nearest_Al_Å": [2.642, 2.645, 2.649]}, "saddle": {"mean_distance_from_Si_to_its_3_nearest_As_Å": [null, 2.439, null]}, "barrier_eV": [null, 1.263, null]}}, "run_times": ["r²SCAN relaxation and search for lower states of the perfect supercell, in the DFT code (256 atoms): 180 s on 32 vCPUs (AMD EPYC).", "r²SCAN relaxation and search for lower states, in the DFT code (257 atoms): 213 s on 32 vCPUs (Intel Xeon).", "r²SCAN relaxations and searches for lower states under strain of the perfect supercell, in the DFT code, 4 runs (256 atoms): 453 to 918 s each on 32 vCPUs (AMD EPYC).", "r²SCAN relaxations and searches for lower states under strain, in the DFT code (257 atoms): 2,584 s on 32 vCPUs (Intel Xeon).", "r²SCAN saddle search and search for lower states, in the DFT code (257 atoms): 10,187 s on 32 vCPUs (Intel Xeon).", "HSE06 relaxation and search for lower states of the perfect supercell, in the DFT code (256 atoms): 62 s on one H200.", "HSE06 relaxation and search for lower states, in the DFT code (257 atoms): 70 s on one H100.", "HSE06 saddle search and search for lower states, in the DFT code (257 atoms): 689 s on one H100.", "PBEsol relaxation and search for lower states of the perfect supercell, in the DFT code (256 atoms): 256 s on 16 vCPUs (AMD EPYC).", "PBEsol relaxation and search for lower states, in the DFT code (257 atoms): 355 s on 16 vCPUs (Intel Xeon 6975P-C).", "PBEsol saddle search and search for lower states, in the DFT code (257 atoms): 4,323 s on 16 vCPUs (AMD EPYC 9755)."]}